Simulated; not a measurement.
{"formula": "Ba4Sr5Ir", "space_group": "I4/mmm", "property": "electric field gradients and quadrupole couplings", "method": {"name": "r²SCAN", "program": "our DFT code", "known_error": "In our tests on 74 crystals, 83 quadrupole couplings of various elements lay typically 10% from the measured ones, and within 25% four times in five, though small ones can be far off."}, "notes": ["The gradients are for atoms at rest. Vzz is the tensor's principal value of largest size. A coupling is the size of eQVzz/h, for the isotope's tabulated quadrupole moment Q (Stone, IAEA, INDC(NDS)-0833, 2021). A site's number counts its element's sites in the structure's order. The gradients are calculated with harder PAW data than usual, which can change the gradients at elements other than Ir by about a tenth.", "Spin–orbit coupling is left out, which can move the gradients at and beside Ir. In our tests it moved some heavy elements' by next to nothing, and Bi's in Bi₂Se₃ by over half.", "The gradient at Ir is less sure than the known error says. In our repeats of gradients over 0.3 × 10²¹ V/m² that passed our other checks, our DFT code's and VASP's sizes differed by over a quarter at 17 of 48 sites of Ni and 12 of 44 of Ir, against 4% of all others."], "caution": "Some of these results are doubtful; see the notes after them.", "values": {"sites": {"Ba": {"Vzz_1e21_V_per_m2": -0.31, "asymmetry": 0.03, "isotope": "137Ba", "quadrupole_coupling_size_MHz": 1.78, "highest_NQR_line_MHz": 0.891}, "Sr1": {"Vzz_1e21_V_per_m2": -10.2, "asymmetry": 0.01, "isotope": "87Sr", "quadrupole_coupling_size_MHz": 74.9, "highest_NQR_line_MHz": 12.5}, "Sr2": {"Vzz_1e21_V_per_m2": -4.91, "asymmetry": 0.18, "isotope": "87Sr", "quadrupole_coupling_size_MHz": 36.2, "highest_NQR_line_MHz": 6.02}}}, "structure": {"cell": {"a": 13.305, "c": 6.151}, "sites": [["Ba", "8i", 0.3309, 0, 0], ["Sr", "2a", 0, 0, 0], ["Sr", "8h", 0.3447, 0.3447, 0], ["Ir", "2b", 0, 0, 0.5]], "relaxed_in": "r²SCAN", "starting_structure": "a calculated one from the Alexandria database"}, "ground_state": {"method": "r²SCAN", "program": "our DFT code", "energy_above_hull_meV_per_atom": 36, "magnetic_order": "none"}, "notes_on_the_results": {"notes": ["By Löwdin's projections, Ir's d orbitals hold 8.37 electrons, and dxy + dx²−y² − (dxz + dyz)/2 − dz² is −0.01, with z along the axis of Vzz. These counts move charge from anions to cations, so they compare only between sites with like neighbours, and to about 0.03 electron. A positive imbalance makes Vzz more positive, but uneven p orbitals, which aren't counted, often outweigh it.", "At Ba, Sr1 and Sr2, a coarser mesh of k-points may change the gradient by up to a quarter, or by 0.04 × 10²¹ V/m² where it is small.", "The remaining notes are on the crystal's structure and ground state.", "No moments are counted, by the atomic spheres and the net moment, but the run that gives the ground state's energy is spin-polarised, which the real crystal may not be. Its spin density's absolute value adds up to 0.36 μB per atom. Other results here may be for a state without spin.", "In its magnetic order, a distortion strains the crystal by up to 0.3% and shifts atoms by up to 0.01 Å, which is averaged out in the structure that is given."]}, "run_times": {"this_property": ["Our DFT code, r²SCAN single point with electric field gradients, 2 runs (20 atoms, 800 eV cutoff): 2.7 min (100 k-points) and 5.0 min (192 k-points) on 16 vCPUs (AMD EPYC).", "Our DFT code, r²SCAN single point, 2 runs (20 atoms, 96 k-points, spin-polarised): 9.4 to 9.6 min each on 16 vCPUs (AMD EPYC).", "Together these used 7.2 vCPU-hours."]}}